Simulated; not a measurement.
{"series": "Co adatoms at steps of Ni", "what_changes": "the step", "about": "These values are gathered from the members' own records, and the series may have further members that aren't given here. A pair of members is compared in the methods that have both. The methods disagree on it if two put it in opposite orders, each by more than any stated margin, and it's otherwise too close to tell if one is within that margin. Signs are counted likewise. A percentage is null where the mean size is within the margin. Agreement between methods doesn't show that they're right.", "quantities": [{"quantity": "barrier for hopping along the step's foot, in eV", "methods_and_checks": ["Plane-wave PAW in the DFT code. Sites and paths were searched on a learned potential that was corrected to each member's first method, and were converged in every semilocal one, while any hybrid's values are single points. The steps lie only four to six rows apart, and wider terraces weren't tried. That, the slab's thinness and its k-mesh can each move a small value by a large part of itself. A barrier for hopping is the highest saddle on the lowest route that was found from the adatom's lowest site to a copy of it, less that site's energy. Against 5 measured barriers along steps, r²SCAN+rVV10's median error is 35% (0.27 eV), and against 10 measured Ehrlich–Schwoebel barriers it is 0.15 eV (120% of their mean size), with 0.68 eV the worst. PBEsol's are 39% and 136%, and RPBE's 30% and 98%. Always guessing the median measured value would err by 18% and 0.05 eV (44%), so both miss our marks. It was noticed afterwards that one measured descent probably counts from a trap at the step's brink. Counted so, r²SCAN+rVV10's median error falls to 0.10 eV (85%), which still misses. Real steps have kinks, at which descent can be easier."], "members": [{"member": "a B step (with a triangular microfacet) of Ni(111)", "note": "Its own record lists a doubt, and the adatom is only metastable on the surface.", "RPBE": 0.326}, {"member": "a close-packed step of Ni(100)", "RPBE": 0.443, "r²SCAN+rVV10": 0.493}, {"member": "an A step (with a square microfacet) of Ni(111)", "RPBE": 0.46, "r²SCAN+rVV10": 0.435}], "agreement": {"margin": 0.02, "r²SCAN+rVV10 against RPBE": {"on_each_member's_sign": {"agree": 2, "disagree": 0}, "on_each_pair's_order": {"agree": 0, "disagree": 0, "too_close_to_tell": 1}, "mean_difference": 0.0125, "mean_absolute_difference_as_percent_of_the_mean_size": 8.3, "mean_absolute_difference_in_changes_between_members_as_percent_of_their_mean_size": null}}}, {"quantity": "Ehrlich–Schwoebel barrier, by a hop, in eV", "methods_and_checks": ["Plane-wave PAW in the DFT code. Sites and paths were searched on a learned potential that was corrected to each member's first method, and were converged in every semilocal one, while any hybrid's values are single points. The steps lie only four to six rows apart, and wider terraces weren't tried. That, the slab's thinness and its k-mesh can each move a small value by a large part of itself. An Ehrlich–Schwoebel barrier is the descent's saddle less that of the terrace's hop. Against 5 measured barriers along steps, r²SCAN+rVV10's median error is 35% (0.27 eV), and against 10 measured Ehrlich–Schwoebel barriers it is 0.15 eV (120% of their mean size), with 0.68 eV the worst. PBEsol's are 39% and 136%, and RPBE's 30% and 98%. Always guessing the median measured value would err by 18% and 0.05 eV (44%), so both miss our marks. It was noticed afterwards that one measured descent probably counts from a trap at the step's brink. Counted so, r²SCAN+rVV10's median error falls to 0.10 eV (85%), which still misses. Real steps have kinks, at which descent can be easier."], "members": [{"member": "a B step (with a triangular microfacet) of Ni(111)", "note": "Its own record lists a doubt, and the adatom is only metastable on the surface.", "RPBE": 0.524, "r²SCAN+rVV10": 0.663}, {"member": "a close-packed step of Ni(100)", "RPBE": 0.282, "r²SCAN+rVV10": 0.608}, {"member": "an A step (with a square microfacet) of Ni(111)", "RPBE": 0.461, "r²SCAN+rVV10": 0.616}], "agreement": {"margin": 0.02, "r²SCAN+rVV10 against RPBE": {"on_each_member's_sign": {"agree": 3, "disagree": 0}, "on_each_pair's_order": {"agree": 2, "disagree": 0, "too_close_to_tell": 1}, "mean_difference": 0.207, "mean_absolute_difference_as_percent_of_the_mean_size": 48.9, "mean_absolute_difference_in_changes_between_members_as_percent_of_their_mean_size": 77.3}}}, {"quantity": "Ehrlich–Schwoebel barrier, by exchange, in eV", "methods_and_checks": ["Plane-wave PAW in the DFT code. Sites and paths were searched on a learned potential that was corrected to each member's first method, and were converged in every semilocal one, while any hybrid's values are single points. The steps lie only four to six rows apart, and wider terraces weren't tried. That, the slab's thinness and its k-mesh can each move a small value by a large part of itself. An Ehrlich–Schwoebel barrier is the descent's saddle less that of the terrace's hop. Against 5 measured barriers along steps, r²SCAN+rVV10's median error is 35% (0.27 eV), and against 10 measured Ehrlich–Schwoebel barriers it is 0.15 eV (120% of their mean size), with 0.68 eV the worst. PBEsol's are 39% and 136%, and RPBE's 30% and 98%. Always guessing the median measured value would err by 18% and 0.05 eV (44%), so both miss our marks. It was noticed afterwards that one measured descent probably counts from a trap at the step's brink. Counted so, r²SCAN+rVV10's median error falls to 0.10 eV (85%), which still misses. Real steps have kinks, at which descent can be easier."], "members": [{"member": "a B step (with a triangular microfacet) of Ni(111)", "note": "Its own record lists a doubt, and the adatom is only metastable on the surface.", "RPBE": 0.068, "r²SCAN+rVV10": 0.236}, {"member": "a close-packed step of Ni(100)", "RPBE": 0.003, "r²SCAN+rVV10": 0.283}, {"member": "an A step (with a square microfacet) of Ni(111)", "RPBE": 0.226, "r²SCAN+rVV10": 0.449}], "agreement": {"margin": 0.02, "r²SCAN+rVV10 against RPBE": {"on_each_member's_sign": {"agree": 2, "disagree": 0, "too_close_to_tell": 1}, "on_each_pair's_order": {"agree": 2, "disagree": 1}, "mean_difference": 0.224, "mean_absolute_difference_as_percent_of_the_mean_size": 225.9, "mean_absolute_difference_in_changes_between_members_as_percent_of_their_mean_size": 50.2}}}, {"quantity": "energy at the step's foot, from the terrace, in eV", "methods_and_checks": ["Plane-wave PAW in the DFT code. Sites and paths were searched on a learned potential that was corrected to each member's first method, and were converged in every semilocal one, while any hybrid's values are single points. The steps lie only four to six rows apart, and wider terraces weren't tried. That, the slab's thinness and its k-mesh can each move a small value by a large part of itself. It is negative where the step's foot binds the adatom more strongly than the terrace does. It wasn't checked against measurements."], "members": [{"member": "a B step (with a triangular microfacet) of Ni(111)", "note": "Its own record lists a doubt, and the adatom is only metastable on the surface.", "RPBE": -0.726, "r²SCAN+rVV10": -0.826}, {"member": "a close-packed step of Ni(100)", "RPBE": -0.337, "r²SCAN+rVV10": -0.332}, {"member": "an A step (with a square microfacet) of Ni(111)", "RPBE": -0.871, "r²SCAN+rVV10": -0.965}], "agreement": {"margin": 0.02, "r²SCAN+rVV10 against RPBE": {"on_each_member's_sign": {"agree": 3, "disagree": 0}, "on_each_pair's_order": {"agree": 3, "disagree": 0}, "mean_difference": -0.063, "mean_absolute_difference_as_percent_of_the_mean_size": 10.3, "mean_absolute_difference_in_changes_between_members_as_percent_of_their_mean_size": 19.7}}}, {"quantity": "adsorption energy at the step's foot, in eV", "methods_and_checks": ["Plane-wave PAW in the DFT code. Sites and paths were searched on a learned potential that was corrected to each member's first method, and were converged in every semilocal one, while any hybrid's values are single points. The steps lie only four to six rows apart, and wider terraces weren't tried. That, the slab's thinness and its k-mesh can each move a small value by a large part of itself. An adsorption energy is from the clean slab and the free atom, and is negative where the atom binds. Against 26 measured adsorption energies of metal atoms, nearly all on metals, r²SCAN+rVV10's median error is 26% (0.53 eV; always guessing the measured median gives 15%), and it binds too strongly in 21. That misses our mark of 10%."], "members": [{"member": "a B step (with a triangular microfacet) of Ni(111)", "note": "Its own record lists a doubt, and the adatom is only metastable on the surface.", "RPBE": -3.761, "r²SCAN+rVV10": -4.376}, {"member": "a close-packed step of Ni(100)", "RPBE": -3.907, "r²SCAN+rVV10": -4.545}, {"member": "an A step (with a square microfacet) of Ni(111)", "RPBE": -3.906, "r²SCAN+rVV10": -4.55}], "agreement": {"margin": 0.02, "r²SCAN+rVV10 against RPBE": {"on_each_member's_sign": {"agree": 3, "disagree": 0}, "on_each_pair's_order": {"agree": 2, "disagree": 0, "too_close_to_tell": 1}, "mean_difference": -0.632, "mean_absolute_difference_as_percent_of_the_mean_size": 16.4, "mean_absolute_difference_in_changes_between_members_as_percent_of_their_mean_size": 19.9}}}]}